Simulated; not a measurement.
{"formula": "Rb6ZnS4", "space_group": "P6_3mc", "property": "electric field gradients and quadrupole couplings", "method": {"name": "r²SCAN+rVV10", "program": "dft", "known_error": "In our tests on 74 crystals, 83 quadrupole couplings of various elements lay typically 10% from the measured ones, and within 25% four times in five, though small ones can be far off."}, "notes": ["The gradients are for atoms at rest. Vzz is the tensor's principal value of largest size. A coupling is the size of eQVzz/h, for the isotope's tabulated quadrupole moment Q (Stone, IAEA, INDC(NDS)-0833, 2021). A site's number counts its element's sites in the structure's order.", "The remaining notes are on the crystal's structure and ground state.", "The gap in r²SCAN+rVV10 is typically 20 to 30% too narrow, by our tests."], "structure": {"cell": {"a": 10.103, "c": 7.899}, "sites": [["Rb", "6c", 0.1466, 0.8534, 0], ["Rb", "6c", 0.472, 0.528, 0.3168], ["Zn", "2b", "1/3", "2/3", 0.7036], ["S", "2b", "1/3", "2/3", 0.01], ["S", "6c", 0.2015, 0.7985, 0.6089]], "relaxed_in": "r²SCAN+rVV10", "starting_structure": "a guess, made by putting other elements into another crystal's structure, and relaxing or resizing it with learned potentials"}, "values": {"sites": {"Rb1": {"Vzz_1e21_V_per_m2": 5.1, "asymmetry": 0.52, "isotope": "87Rb", "quadrupole_coupling_size_MHz": 16.5, "highest_NQR_line_MHz": 8.6}, "Rb2": {"Vzz_1e21_V_per_m2": -6.05, "asymmetry": 0.02, "isotope": "87Rb", "quadrupole_coupling_size_MHz": 19.5, "highest_NQR_line_MHz": 9.76}, "Zn": {"Vzz_1e21_V_per_m2": 0.135, "asymmetry": 0.0, "Vzz_axis": "along c (towards a neighbouring S)", "isotope": "67Zn", "quadrupole_coupling_size_MHz": 0.398, "highest_NQR_line_MHz": 0.119}, "S1": {"Vzz_1e21_V_per_m2": 5.43, "asymmetry": 0.0, "isotope": "33S", "quadrupole_coupling_size_MHz": 9.11, "highest_NQR_line_MHz": 4.56}, "S2": {"Vzz_1e21_V_per_m2": 6.58, "asymmetry": 0.17, "isotope": "33S", "quadrupole_coupling_size_MHz": 11.0, "highest_NQR_line_MHz": 5.55}}}, "ground_state": {"method": "r²SCAN+rVV10", "program": "dft", "energy_above_hull_meV_per_atom": 0, "magnetic_order": "none"}, "run_times": {"this_property": ["r²SCAN+rVV10 single point with electric field gradients (22 atoms, 80 k-points): 24 s on 16 vCPUs (Intel Xeon)."]}}